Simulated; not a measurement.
{"formula": "V2Pd6Zn", "space_group": "Fmmm", "property": "relaxed structure and formation energy", "method": {"name": "r²SCAN", "program": "dft", "known_error": "On magnetic metals in our tests, it missed measured formation enthalpies by 0.08 eV per atom and volumes by 2% on average. Its competing phases and elements may have used any of our builds. Put on one zero, their energies agreed within 0.13 meV per atom in nine of ten, but about one magnetic run in fifty ended in another state."}, "notes": ["A learned potential took the relaxation's first steps, and DFT finished it. No distortion of lower symmetry was looked for, except any that an order of spins or orbitals brings, so the crystal may be unstable against one.", "The hull is built from a list of measured and predicted phases of these elements, in the same method. Most of those were relaxed by a learned potential and then loosely by DFT, which in a few left the potential's cell as it was.", "In our tests the cohesive energies of 22 transition metals missed by 0.4 eV per atom on average, and a compound carries its elements' errors in proportion.", "The states at the Fermi level are averaged over about 0.1 eV.", "A label such as Pd1 counts that element's sites, in the structure's order.", "The formation energy is relative to bcc V, fcc Pd (ferromagnetic in r²SCAN, unlike the real metal; the moments lower that metal by about 10 meV per Pd atom) and hcp Zn.", "Our list of phases has no other structure of this formula, so none was compared."], "caution": "Some of these results are doubtful; see the notes after them.", "structure": {"cell": {"a": 4.469, "b": 8.783, "c": 13.409}, "sites": [["V", "8i", 0, 0, 0.3368], ["Pd", "8h", 0, 0.3427, 0], ["Pd", "16m", 0, 0.1556, 0.169], ["Zn", "4a", 0, 0, 0]], "relaxed_in": "r²SCAN", "before_relaxation": {"source": "a calculated one from the Alexandria database", "space_group": "Fmmm", "cell": {"a": 4.477, "b": 8.8, "c": 13.556}, "sites": [["V", "8i", 0, 0, 0.3382], ["Pd", "8h", 0, 0.343, 0], ["Pd", "16m", 0, 0.1545, 0.1709], ["Zn", "4a", 0, 0, 0]]}}, "values": {"formation_energy_eV_per_atom": -0.27, "energy_above_hull_meV_per_atom": 99, "cohesive_energy_eV_per_atom": 4.21, "band_gap_eV": 0.0, "states_at_fermi_level_per_eV_per_atom": 0.7, "unenhanced_sommerfeld_coefficient_mJ_per_K2_per_mol_of_atoms": 1.66, "density_g_per_cm3": 10.17, "volume_Å3_per_atom": 14.62, "magnetic_order": "antiferromagnetic", "kind_of_order_is_decided_in_this_method": true, "net_moment_μB_per_formula_unit": 0.0, "dimensions_of_bonding": 3, "is_polar": false, "nearest_neighbours_Å": {"V–Pd": 2.59, "Pd–Zn": 2.63}, "neighbours": {"V": "10 Pd (8 at 2.59 to 2.63 and 2 at 3.03 Å), 2 Zn at 3.13 Å and 2 V at 3.23 Å", "Pd1": "2 V at 2.59 Å, 3 Zn (2 at 2.63 and 1 at 3.01 Å) and 5 Pd (1 at 2.76, 2 at 2.77 and 2 at 2.80 Å)", "Pd2": "4 V (2 at 2.62, 1 at 2.63 and 1 at 3.03 Å), 1 Zn at 2.65 Å and 9 Pd at 2.73 to 3.18 Å", "Zn": "10 Pd (4 at 2.63, 4 at 2.65 and 2 at 3.01 Å)"}, "lowest_mixture_of_other_formulas": [{"formula": "VPd2", "space_group": "Immm", "share_of_atoms": 0.667, "formation_energy_eV_per_atom": -0.314, "structure_is_from": "the Materials Project"}, {"formula": "Pd2Zn", "space_group": "Pnma", "share_of_atoms": 0.333, "formation_energy_eV_per_atom": -0.48, "structure_is_from": "the Materials Project"}], "energy_above_that_mixture_meV_per_atom": 99}, "notes_on_the_results": {"notes": ["Only some starts reach its moments, and DFT often gives such a metal moments that the real one lacks, so this one's may not be real."]}, "run_times": {"relaxation_and_ground_state": ["The learned potential PET-OMat, first guess at the structure, which DFT may not use (9 atoms): 13 s on 4 vCPUs (Intel Xeon).", "r²SCAN single point, 10 runs (9 atoms): from 21 s (324 k-points, light settings) to 66 s (324 k-points, spin-polarised, light settings) on 4 vCPUs (Intel Xeon), summing to 7.0 min.", "r²SCAN single point, 10 runs (spin-polarised): from 10 s (18 atoms, 240 k-points, light settings) to 37 s (18 atoms, 384 k-points) on 16 vCPUs, summing to 4.2 min.", "r²SCAN relaxation, 6 runs: from 9 s (9 atoms, 324 k-points, 5 steps) to 50 s (18 atoms, 144 k-points, spin-polarised, 6 steps) on 16 vCPUs, summing to 2.5 min.", "r²SCAN single point with band energies (18 atoms, 384 k-points, bands at 166 k-points, spin-polarised): 61 s on 16 vCPUs (AMD EPYC).", "Together these used 2.5 vCPU-hours."]}}